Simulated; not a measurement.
{"material": "amorphous Sr₀.₆La₀.₄O₀.₈₇N₀.₂₂ on GaN", "family": "amorphous insulators on GaN and silicon carbide", "design": {"channel": "GaN", "host": "Sr", "guest": "La", "share": 0.4, "nitrogen": 0.2}, "what": "one periodic stack of amorphous Sr₀.₆La₀.₄O₀.₈₇N₀.₂₂ and GaN(0001), with two interfaces", "formula": "Ga120La20Sr30H18N132O51", "method": "Quenched from the melt with the learned potential PET-MAD, and partly relaxed in r²SCAN with the channel's inner planes held. The barriers use this stack's line-up, HSE06 edges for the channel, and dielectric-dependent PBE0 edges for the vibrating glass. The channel is two mirrored halves, whose backs are capped with hydrogen and face each other across a gap.", "check_against_measurements": {"summary": "Barriers for holes were compared with 18 photoemission values from three groups, mostly of simple oxides on GaN. A change of insulator within one group's values was 0.63 eV off, against 1.03 eV for predicting no change, but among the metal oxides alone it was hardly better than predicting no change. Barriers for electrons failed the same check (1.6 eV off, no better than no change), and oxynitrides, the interface's own dipole and the other properties are unchecked.", "properties": {"barrier for holes": {"bar": "missed, with an error in a change of 0.63 eV, where 0.5 was allowed and predicting no change gives 1.03", "least_change_taken_as_resolved": "0.65 eV"}}, "failed": {"barrier for electrons": "an error in a change of 1.63 eV, against a bar of 0.50 and 1.60 for predicting no change"}}, "known_limit": "Against 12 measured cases on GaN and SiC, ten of this method's conduction edges were within about 0.8 eV, as often high as low. MgO's was about 3 eV too low, and that of an oxide of Al and Ti 1.5 eV too high. So a change in the barrier for electrons between insulators was no better than predicting none.", "caveats": ["By our own rule, a cell is partly crystallised if its cations' strongest Bragg peak is over half a perfect crystal's. Glassy ones have 0.15 to 0.4 of it, and some lie between.", "The hybrid's gaps of these glasses can miss those of real films by about 2 eV either way. Silica's is 9.9 eV against a measured 8.9 (Afanas'ev and Stesmans, 2000), and MgO's barriers on GaN are 2.3 eV for holes and 0.1 for electrons, against a measured 1.2 and 2.8 (Supardan and colleagues, 2019)."], "quench_ps": 13.8, "partly_crystallised": false, "strongest_bragg_peak_of_the_cations": 0.458, "barriers_ev": {"electrons": 0.29, "holes": -1.012}, "r2scan_gap_at_one_k_point_ev": 1.02, "largest_force_left_ev_angstrom": 0.05, "structure_from_learned_potential": {"lattice_angstrom": [[9.567, 5.524, 0.0], [-9.567, 5.524, 0.0], [0.0, 0.0, 53.332]], "sites_fractional": [["Ga", 0.9952, 0.4984, 0.5257], ["Ga", 0.1693, 0.8254, 0.5269], ["Ga", 0.981, 0.9784, 0.5258], ["Ga", 0.1635, 0.3349, 0.5284], ["Ga", 0.3497, 0.6739, 0.5277], ["Ga", 0.3249, 0.1622, 0.5293], ["Ga", 0.4944, 0.4941, 0.5175], ["Ga", 0.6875, 0.8331, 0.5238], ["Ga", 0.5112, 0.0089, 0.5284], ["Ga", 0.6677, 0.3422, 0.5255], ["Ga", 0.8341, 0.6825, 0.5247], ["Ga", 0.8392, 0.1635, 0.5266], ["N", 0.1739, 0.6617, 0.5151], ["N", 0.3371, 0.0001, 0.5164], ["N", 0.1566, 0.1598, 0.517], ["N", 0.3299, 0.4988, 0.5139], ["N", 0.5153, 0.8412, 0.5155], ["N", 0.4916, 0.3249, 0.514], ["N", 0.6604, 0.6583, 0.5112], ["N", 0.8362, 0.0047, 0.5113], ["N", 0.6743, 0.1754, 0.5152], ["N", 0.8336, 0.5108, 0.514], ["N", 0.0108, 0.8326, 0.5125], ["N", 0.0, 0.3334, 0.5142], ["Ga", 0.1674, 0.6661, 0.478], ["Ga", 0.3337, 0.9999, 0.4787], ["Ga", 0.165, 0.1656, 0.4788], ["Ga", 0.3297, 0.5, 0.4767], ["Ga", 0.5019, 0.835, 0.4781], ["Ga", 0.4988, 0.3293, 0.4765], ["Ga", 0.6676, 0.6672, 0.475], ["Ga", 0.8344, 0.0018, 0.4759], ["Ga", 0.668, 0.167, 0.4781], ["Ga", 0.8339, 0.5017, 0.4774], ["Ga", 0.0024, 0.8339, 0.4766], ["Ga", 0.9998, 0.3327, 0.4777], ["N", 0.0, 0.5, 0.4654], ["N", 0.1667, 0.8333, 0.4654], ["N", 0.0, 0.0, 0.4654], ["N", 0.1667, 0.3333, 0.4654], ["N", 0.3333, 0.6667, 0.4654], ["N", 0.3333, 0.1667, 0.4654], ["N", 0.5, 0.5, 0.4654], ["N", 0.6667, 0.8333, 0.4654], ["N", 0.5, 0.0, 0.4654], ["N", 0.6667, 0.3333, 0.4654], ["N", 0.8333, 0.6667, 0.4654], ["N", 0.8333, 0.1667, 0.4654], ["Ga", 0.0, 0.5, 0.4287], ["Ga", 0.1667, 0.8333, 0.4287], ["Ga", 0.0, 0.0, 0.4287], ["Ga", 0.1667, 0.3333, 0.4287], ["Ga", 0.3333, 0.6667, 0.4287], ["Ga", 0.3333, 0.1667, 0.4287], ["Ga", 0.5, 0.5, 0.4287], ["Ga", 0.6667, 0.8333, 0.4287], ["Ga", 0.5, 0.0, 0.4287], ["Ga", 0.6667, 0.3333, 0.4287], ["Ga", 0.8333, 0.6667, 0.4287], ["Ga", 0.8333, 0.1667, 0.4287], ["N", 0.1667, 0.6667, 0.4167], ["N", 0.3333, 1.0, 0.4167], ["N", 0.1667, 0.1667, 0.4167], ["N", 0.3333, 0.5, 0.4167], ["N", 0.5, 0.8333, 0.4167], ["N", 0.5, 0.3333, 0.4167], ["N", 0.6667, 0.6667, 0.4167], ["N", 0.8333, 1.0, 0.4167], ["N", 0.6667, 0.1667, 0.4167], ["N", 0.8333, 0.5, 0.4167], ["N", 0.0, 0.8333, 0.4167], ["N", 1.0, 0.3333, 0.4167], ["Ga", 0.1667, 0.6667, 0.38], ["Ga", 0.3333, 1.0, 0.38], ["Ga", 0.1667, 0.1667, 0.38], ["Ga", 0.3333, 0.5, 0.38], ["Ga", 0.5, 0.8333, 0.38], ["Ga", 0.5, 0.3333, 0.38], ["Ga", 0.6667, 0.6667, 0.38], ["Ga", 0.8333, 1.0, 0.38], ["Ga", 0.6667, 0.1667, 0.38], ["Ga", 0.8333, 0.5, 0.38], ["Ga", 0.0, 0.8333, 0.38], ["Ga", 1.0, 0.3333, 0.38], ["N", 0.0, 0.5, 0.368], ["N", 0.1667, 0.8333, 0.368], ["N", 0.0, 0.0, 0.368], ["N", 0.1667, 0.3333, 0.368], ["N", 0.3333, 0.6667, 0.368], ["N", 0.3333, 0.1667, 0.368], ["N", 0.5, 0.5, 0.368], ["N", 0.6667, 0.8333, 0.368], ["N", 0.5, 0.0, 0.368], ["N", 0.6667, 0.3333, 0.368], ["N", 0.8333, 0.6667, 0.368], ["N", 0.8333, 0.1667, 0.368], ["Ga", 0.0, 0.5, 0.3313], ["Ga", 0.1667, 0.8333, 0.3313], ["Ga", 0.0, 0.0, 0.3313], ["Ga", 0.1667, 0.3333, 0.3313], ["Ga", 0.3333, 0.6667, 0.3313], ["Ga", 0.3333, 0.1667, 0.3313], ["Ga", 0.5, 0.5, 0.3313], ["Ga", 0.6667, 0.8333, 0.3313], ["Ga", 0.5, 0.0, 0.3313], ["Ga", 0.6667, 0.3333, 0.3313], ["Ga", 0.8333, 0.6667, 0.3313], ["Ga", 0.8333, 0.1667, 0.3313], ["N", 0.1667, 0.6667, 0.3193], ["N", 0.3333, 1.0, 0.3193], ["N", 0.1667, 0.1667, 0.3193], ["N", 0.3333, 0.5, 0.3193], ["N", 0.5, 0.8333, 0.3193], ["N", 0.5, 0.3333, 0.3193], ["N", 0.6667, 0.6667, 0.3193], ["N", 0.8333, 1.0, 0.3193], ["N", 0.6667, 0.1667, 0.3193], ["N", 0.8333, 0.5, 0.3193], ["N", 0.0, 0.8333, 0.3193], ["N", 1.0, 0.3333, 0.3193], ["H", 0.3333, 1.0, 0.3002], ["H", 0.1667, 0.1667, 0.3002], ["H", 0.3333, 0.5, 0.3002], ["H", 0.5, 0.8333, 0.3002], ["H", 0.6667, 0.6667, 0.3002], ["H", 0.6667, 0.1667, 0.3002], ["H", 0.8333, 0.5, 0.3002], ["H", 0.0, 0.8333, 0.3002], ["H", 1.0, 0.3333, 0.3002], ["Ga", 0.9911, 0.4813, 0.9991], ["Ga", 0.1626, 0.8259, 0.9955], ["Ga", 0.9946, 0.0002, 0.0059], ["Ga", 0.1696, 0.3378, 0.9987], ["Ga", 0.3479, 0.6588, 0.9993], ["Ga", 0.336, 0.1673, 0.9972], ["Ga", 0.5064, 0.5226, 0.0017], ["Ga", 0.6423, 0.8152, 0.0], ["Ga", 0.4987, 0.0008, 1.0], ["Ga", 0.6893, 0.3389, 0.9978], ["Ga", 0.8295, 0.6662, 0.0004], ["Ga", 0.835, 0.1884, 0.9994], ["N", 0.1684, 0.6576, 0.0084], ["N", 0.328, 0.9977, 0.0102], ["N", 0.1669, 0.1664, 0.011], ["N", 0.331, 0.4923, 0.0147], ["N", 0.4938, 0.8364, 0.0137], ["N", 0.5103, 0.3425, 0.0075], ["N", 0.6747, 0.6743, 0.0149], ["N", 0.8225, 0.0005, 0.007], ["N", 0.6623, 0.1667, 0.0129], ["N", 0.8401, 0.5069, 0.0128], ["N", 0.9999, 0.8338, 0.0113], ["N", 0.0049, 0.3296, 0.0139], ["Ga", 0.1673, 0.665, 0.0469], ["Ga", 0.3321, 0.9992, 0.0474], ["Ga", 0.1695, 0.1697, 0.0485], ["Ga", 0.3326, 0.4994, 0.0498], ["Ga", 0.4985, 0.8336, 0.0493], ["Ga", 0.5022, 0.3349, 0.0471], ["Ga", 0.6679, 0.6672, 0.0501], ["Ga", 0.8296, 0.0001, 0.0487], ["Ga", 0.6653, 0.1665, 0.0489], ["Ga", 0.834, 0.5004, 0.0489], ["Ga", 0.0006, 0.8311, 0.0487], ["Ga", 0.0016, 0.3337, 0.0494], ["N", 0.0, 0.5, 0.0607], ["N", 0.1667, 0.8333, 0.0607], ["N", 0.0, 0.0, 0.0607], ["N", 0.1667, 0.3333, 0.0607], ["N", 0.3333, 0.6667, 0.0607], ["N", 0.3333, 0.1667, 0.0607], ["N", 0.5, 0.5, 0.0607], ["N", 0.6667, 0.8333, 0.0607], ["N", 0.5, 0.0, 0.0607], ["N", 0.6667, 0.3333, 0.0607], ["N", 0.8333, 0.6667, 0.0607], ["N", 0.8333, 0.1667, 0.0607], ["Ga", 0.0, 0.5, 0.0974], ["Ga", 0.1667, 0.8333, 0.0974], ["Ga", 0.0, 0.0, 0.0974], ["Ga", 0.1667, 0.3333, 0.0974], ["Ga", 0.3333, 0.6667, 0.0974], ["Ga", 0.3333, 0.1667, 0.0974], ["Ga", 0.5, 0.5, 0.0974], ["Ga", 0.6667, 0.8333, 0.0974], ["Ga", 0.5, 0.0, 0.0974], ["Ga", 0.6667, 0.3333, 0.0974], ["Ga", 0.8333, 0.6667, 0.0974], ["Ga", 0.8333, 0.1667, 0.0974], ["N", 0.1667, 0.6667, 0.1094], ["N", 0.3333, 1.0, 0.1094], ["N", 0.1667, 0.1667, 0.1094], ["N", 0.3333, 0.5, 0.1094], ["N", 0.5, 0.8333, 0.1094], ["N", 0.5, 0.3333, 0.1094], ["N", 0.6667, 0.6667, 0.1094], ["N", 0.8333, 1.0, 0.1094], ["N", 0.6667, 0.1667, 0.1094], ["N", 0.8333, 0.5, 0.1094], ["N", 0.0, 0.8333, 0.1094], ["N", 1.0, 0.3333, 0.1094], ["Ga", 0.1667, 0.6667, 0.1461], ["Ga", 0.3333, 1.0, 0.1461], ["Ga", 0.1667, 0.1667, 0.1461], ["Ga", 0.3333, 0.5, 0.1461], ["Ga", 0.5, 0.8333, 0.1461], ["Ga", 0.5, 0.3333, 0.1461], ["Ga", 0.6667, 0.6667, 0.1461], ["Ga", 0.8333, 1.0, 0.1461], ["Ga", 0.6667, 0.1667, 0.1461], ["Ga", 0.8333, 0.5, 0.1461], ["Ga", 0.0, 0.8333, 0.1461], ["Ga", 1.0, 0.3333, 0.1461], ["N", 0.0, 0.5, 0.1581], ["N", 0.1667, 0.8333, 0.1581], ["N", 0.0, 0.0, 0.1581], ["N", 0.1667, 0.3333, 0.1581], ["N", 0.3333, 0.6667, 0.1581], ["N", 0.3333, 0.1667, 0.1581], ["N", 0.5, 0.5, 0.1581], ["N", 0.6667, 0.8333, 0.1581], ["N", 0.5, 0.0, 0.1581], ["N", 0.6667, 0.3333, 0.1581], ["N", 0.8333, 0.6667, 0.1581], ["N", 0.8333, 0.1667, 0.1581], ["Ga", 0.0, 0.5, 0.1948], ["Ga", 0.1667, 0.8333, 0.1948], ["Ga", 0.0, 0.0, 0.1948], ["Ga", 0.1667, 0.3333, 0.1948], ["Ga", 0.3333, 0.6667, 0.1948], ["Ga", 0.3333, 0.1667, 0.1948], ["Ga", 0.5, 0.5, 0.1948], ["Ga", 0.6667, 0.8333, 0.1948], ["Ga", 0.5, 0.0, 0.1948], ["Ga", 0.6667, 0.3333, 0.1948], ["Ga", 0.8333, 0.6667, 0.1948], ["Ga", 0.8333, 0.1667, 0.1948], ["N", 0.1667, 0.6667, 0.2068], ["N", 0.3333, 1.0, 0.2068], ["N", 0.1667, 0.1667, 0.2068], ["N", 0.3333, 0.5, 0.2068], ["N", 0.5, 0.8333, 0.2068], ["N", 0.5, 0.3333, 0.2068], ["N", 0.6667, 0.6667, 0.2068], ["N", 0.8333, 1.0, 0.2068], ["N", 0.6667, 0.1667, 0.2068], ["N", 0.8333, 0.5, 0.2068], ["N", 0.0, 0.8333, 0.2068], ["N", 1.0, 0.3333, 0.2068], ["H", 0.3333, 1.0, 0.2259], ["H", 0.1667, 0.1667, 0.2259], ["H", 0.3333, 0.5, 0.2259], ["H", 0.5, 0.8333, 0.2259], ["H", 0.6667, 0.6667, 0.2259], ["H", 0.6667, 0.1667, 0.2259], ["H", 0.8333, 0.5, 0.2259], ["H", 0.0, 0.8333, 0.2259], ["H", 1.0, 0.3333, 0.2259], ["O", 0.9293, 0.6649, 0.6568], ["N", 0.4814, 0.6369, 0.7318], ["O", 0.9613, 0.4703, 0.5596], ["O", 0.8442, 0.131, 0.5612], ["O", 0.6984, 0.8016, 0.8681], ["N", 0.0759, 0.5503, 0.9099], ["Sr", 0.0872, 0.1406, 0.5838], ["La", 0.7182, 0.0823, 0.9408], ["N", 0.3973, 0.7456, 0.6785], ["Sr", 0.8245, 0.2167, 0.6957], ["O", 0.5308, 0.2488, 0.6189], ["N", 0.1273, 0.7998, 0.9606], ["La", 0.1013, 0.8062, 0.8842], ["O", 0.8204, 0.1745, 0.652], ["N", 0.1858, 0.3773, 0.9644], ["N", 0.6044, 0.1954, 0.7952], ["O", 0.8342, 0.1808, 0.9011], ["La", 0.6902, 0.6033, 0.8824], ["O", 0.2025, 0.0625, 0.7805], ["Sr", 0.5341, 0.6761, 0.8301], ["Sr", 0.5154, 0.4019, 0.5852], ["O", 0.5979, 0.5173, 0.8012], ["O", 0.1152, 0.816, 0.7216], ["La", 0.9454, 0.6089, 0.943], ["Sr", 0.6977, 0.6425, 0.6756], ["La", 0.1056, 0.001, 0.8235], ["O", 0.2378, 0.3227, 0.9116], ["Sr", 0.6149, 0.8726, 0.7095], ["O", 0.5701, 0.0839, 0.7062], ["N", 0.0737, 0.9947, 0.871], ["La", 0.3345, 0.2476, 0.6442], ["O", 0.5252, 0.9989, 0.9659], ["O", 0.9336, 0.4216, 0.612], ["Sr", 0.3589, 0.5657, 0.8908], ["O", 0.3666, 0.7369, 0.8575], ["Sr", 0.1219, 0.0042, 0.9417], ["N", 0.4325, 0.4316, 0.6707], ["O", 0.4665, 0.4694, 0.8619], ["O", 0.1015, 0.1917, 0.6307], ["Sr", 0.3447, 0.823, 0.9404], ["Sr", 0.8578, 0.9867, 0.6434], ["La", 0.6056, 0.1263, 0.7521], ["O", 0.3919, 0.687, 0.5616], ["Sr", 0.1874, 0.33, 0.8237], ["O", 0.5503, 0.3054, 0.7433], ["Sr", 0.572, 0.3383, 0.835], ["O", 0.3241, 0.1769, 0.9627], ["La", 0.8784, 0.9864, 0.8902], ["O", 0.7463, 0.3782, 0.6781], ["N", 0.4994, 0.663, 0.9755], ["O", 0.8935, 0.0122, 0.9352], ["O", 0.661, 0.3676, 0.5593], ["O", 0.9735, 0.1112, 0.8119], ["La", 0.051, 0.3634, 0.644], ["Sr", 0.1478, 0.8559, 0.6431], ["O", 0.7993, 0.5246, 0.8536], ["Sr", 0.9615, 0.5816, 0.6974], ["La", 0.3904, 0.4, 0.9481], ["O", 0.0178, 0.3916, 0.8398], ["La", 0.4272, 0.7135, 0.6372], ["O", 0.7723, 0.0548, 0.7414], ["Sr", 0.5586, 0.0683, 0.6451], ["O", 0.2998, 0.5654, 0.8068], ["N", 0.1182, 0.789, 0.8128], ["O", 0.5738, 0.8872, 0.9194], ["O", 0.5331, 0.0288, 0.5631], ["La", 0.4639, 0.989, 0.8125], ["Sr", 0.8456, 0.6259, 0.808], ["Sr", 0.3059, 0.1986, 0.8805], ["O", 0.8877, 0.783, 0.7696], ["Sr", 0.6535, 0.5676, 0.75], ["O", 0.066, 0.4187, 0.6881], ["N", 0.845, 0.3355, 0.9724], ["O", 0.2474, 0.515, 0.6191], ["Sr", 0.6253, 0.8819, 0.5774], ["O", 0.3947, 0.9188, 0.7645], ["La", 0.1748, 0.5557, 0.5813], ["O", 0.6377, 0.8964, 0.6217], ["O", 0.3168, 0.1941, 0.8314], ["Sr", 0.925, 0.7277, 0.5834], ["O", 0.1047, 0.9388, 0.6047], ["O", 0.7856, 0.6389, 0.9668], ["Sr", 0.5126, 0.9525, 0.8802], ["O", 0.8038, 0.8901, 0.6843], ["La", 0.3212, 0.9796, 0.585], ["Sr", 0.8924, 0.3911, 0.8768], ["Sr", 0.9302, 0.869, 0.7206], ["O", 0.6006, 0.1249, 0.8482], ["O", 0.1538, 0.7952, 0.5613], ["Sr", 0.3317, 0.9099, 0.6999], ["O", 0.7174, 0.5736, 0.6078], ["La", 0.1756, 0.6295, 0.8317], ["O", 0.3421, 0.8596, 0.6205], ["O", 0.3025, 0.9596, 0.9018], ["Sr", 0.6923, 0.7544, 0.9421], ["O", 0.9052, 0.7497, 0.9098], ["N", 0.8275, 0.8266, 0.5496], ["Sr", 0.4268, 0.2752, 0.7814], ["O", 0.3345, 0.0702, 0.6665], ["O", 0.1763, 0.3635, 0.5625], ["O", 0.5995, 0.8864, 0.8017], ["O", 0.3149, 0.1709, 0.5641], ["La", 0.0515, 0.3405, 0.9304], ["Sr", 0.8232, 0.9618, 0.7787], ["La", 0.7734, 0.4563, 0.6364], ["O", 0.5429, 0.5558, 0.9166], ["La", 0.3244, 0.5269, 0.6992], ["O", 0.7887, 0.631, 0.7134], ["Sr", 0.4208, 0.7124, 0.7706], ["La", 0.1485, 0.8553, 0.7667], ["Sr", 0.5305, 0.2897, 0.699], ["Sr", 0.8081, 0.1905, 0.822], ["La", 0.7789, 0.2792, 0.5797]]}, "structure_after_r2scan": {"lattice_angstrom": [[9.567, 5.524, 0.0], [-9.567, 5.524, 0.0], [0.0, 0.0, 53.332]], "sites_fractional": [["Ga", 0.9949, 0.4981, 0.5259], ["Ga", 0.1692, 0.8253, 0.5275], ["Ga", 0.9805, 0.9779, 0.526], ["Ga", 0.1628, 0.3343, 0.5285], ["Ga", 0.3491, 0.6735, 0.5279], ["Ga", 0.324, 0.1621, 0.5293], ["Ga", 0.4944, 0.4945, 0.5179], ["Ga", 0.6874, 0.8328, 0.5243], ["Ga", 0.5095, 0.0084, 0.5286], ["Ga", 0.6671, 0.3417, 0.5258], ["Ga", 0.8338, 0.6825, 0.5251], ["Ga", 0.8383, 0.1637, 0.527], ["N", 0.1735, 0.6619, 0.5151], ["N", 0.3362, 0.9999, 0.5163], ["N", 0.156, 0.1596, 0.5167], ["N", 0.3298, 0.4986, 0.514], ["N", 0.515, 0.8411, 0.5156], ["N", 0.4915, 0.3253, 0.514], ["N", 0.6604, 0.6585, 0.5113], ["N", 0.8358, 0.0047, 0.5115], ["N", 0.6735, 0.175, 0.5152], ["N", 0.8331, 0.5104, 0.5142], ["N", 0.0105, 0.8321, 0.5126], ["N", 0.9992, 0.3329, 0.5142], ["Ga", 0.1674, 0.6662, 0.4783], ["Ga", 0.3336, 0.9997, 0.4789], ["Ga", 0.1646, 0.1655, 0.479], ["Ga", 0.3295, 0.4999, 0.477], ["Ga", 0.5022, 0.8352, 0.4784], ["Ga", 0.4987, 0.3293, 0.4768], ["Ga", 0.6677, 0.6673, 0.4753], ["Ga", 0.8343, 0.0019, 0.4762], ["Ga", 0.668, 0.1669, 0.4783], ["Ga", 0.8339, 0.5019, 0.4777], ["Ga", 0.0025, 0.8339, 0.4769], ["Ga", 0.9996, 0.3326, 0.4779], ["N", 0.0, 0.5, 0.4654], ["N", 0.1667, 0.8333, 0.4654], ["N", 0.0, 0.0, 0.4654], ["N", 0.1667, 0.3333, 0.4654], ["N", 0.3333, 0.6667, 0.4654], ["N", 0.3333, 0.1667, 0.4654], ["N", 0.5, 0.5, 0.4654], ["N", 0.6667, 0.8333, 0.4654], ["N", 0.5, 0.0, 0.4654], ["N", 0.6667, 0.3333, 0.4654], ["N", 0.8333, 0.6667, 0.4654], ["N", 0.8333, 0.1667, 0.4654], ["Ga", 0.0, 0.5, 0.4287], ["Ga", 0.1667, 0.8333, 0.4287], ["Ga", 0.0, 0.0, 0.4287], ["Ga", 0.1667, 0.3333, 0.4287], ["Ga", 0.3333, 0.6667, 0.4287], ["Ga", 0.3333, 0.1667, 0.4287], ["Ga", 0.5, 0.5, 0.4287], ["Ga", 0.6667, 0.8333, 0.4287], ["Ga", 0.5, 0.0, 0.4287], ["Ga", 0.6667, 0.3333, 0.4287], ["Ga", 0.8333, 0.6667, 0.4287], ["Ga", 0.8333, 0.1667, 0.4287], ["N", 0.1667, 0.6667, 0.4167], ["N", 0.3333, 1.0, 0.4167], ["N", 0.1667, 0.1667, 0.4167], ["N", 0.3333, 0.5, 0.4167], ["N", 0.5, 0.8333, 0.4167], ["N", 0.5, 0.3333, 0.4167], ["N", 0.6667, 0.6667, 0.4167], ["N", 0.8333, 1.0, 0.4167], ["N", 0.6667, 0.1667, 0.4167], ["N", 0.8333, 0.5, 0.4167], ["N", 0.0, 0.8333, 0.4167], ["N", 1.0, 0.3333, 0.4167], ["Ga", 0.1667, 0.6667, 0.38], ["Ga", 0.3333, 1.0, 0.38], ["Ga", 0.1667, 0.1667, 0.38], ["Ga", 0.3333, 0.5, 0.38], ["Ga", 0.5, 0.8333, 0.38], ["Ga", 0.5, 0.3333, 0.38], ["Ga", 0.6667, 0.6667, 0.38], ["Ga", 0.8333, 1.0, 0.38], ["Ga", 0.6667, 0.1667, 0.38], ["Ga", 0.8333, 0.5, 0.38], ["Ga", 0.0, 0.8333, 0.38], ["Ga", 1.0, 0.3333, 0.38], ["N", 0.0, 0.5, 0.368], ["N", 0.1667, 0.8333, 0.368], ["N", 0.0, 0.0, 0.368], ["N", 0.1667, 0.3333, 0.368], ["N", 0.3333, 0.6667, 0.368], ["N", 0.3333, 0.1667, 0.368], ["N", 0.5, 0.5, 0.368], ["N", 0.6667, 0.8333, 0.368], ["N", 0.5, 0.0, 0.368], ["N", 0.6667, 0.3333, 0.368], ["N", 0.8333, 0.6667, 0.368], ["N", 0.8333, 0.1667, 0.368], ["Ga", 0.0, 0.5, 0.3313], ["Ga", 0.1667, 0.8333, 0.3313], ["Ga", 0.0, 0.0, 0.3313], ["Ga", 0.1667, 0.3333, 0.3313], ["Ga", 0.3333, 0.6667, 0.3313], ["Ga", 0.3333, 0.1667, 0.3313], ["Ga", 0.5, 0.5, 0.3313], ["Ga", 0.6667, 0.8333, 0.3313], ["Ga", 0.5, 0.0, 0.3313], ["Ga", 0.6667, 0.3333, 0.3313], ["Ga", 0.8333, 0.6667, 0.3313], ["Ga", 0.8333, 0.1667, 0.3313], ["N", 0.1667, 0.6667, 0.3193], ["N", 0.3333, 1.0, 0.3193], ["N", 0.1667, 0.1667, 0.3193], ["N", 0.3333, 0.5, 0.3193], ["N", 0.5, 0.8333, 0.3193], ["N", 0.5, 0.3333, 0.3193], ["N", 0.6667, 0.6667, 0.3193], ["N", 0.8333, 1.0, 0.3193], ["N", 0.6667, 0.1667, 0.3193], ["N", 0.8333, 0.5, 0.3193], ["N", 0.0, 0.8333, 0.3193], ["N", 1.0, 0.3333, 0.3193], ["H", 0.3333, 1.0, 0.3002], ["H", 0.1667, 0.1667, 0.3002], ["H", 0.3333, 0.5, 0.3002], ["H", 0.5, 0.8333, 0.3002], ["H", 0.6667, 0.6667, 0.3002], ["H", 0.6667, 0.1667, 0.3002], ["H", 0.8333, 0.5, 0.3002], ["H", 0.0, 0.8333, 0.3002], ["H", 1.0, 0.3333, 0.3002], ["Ga", 0.9895, 0.4814, 0.9989], ["Ga", 0.1608, 0.8256, 0.9954], ["Ga", 0.9945, 0.0006, 0.0055], ["Ga", 0.1665, 0.3384, 0.9979], ["Ga", 0.3473, 0.6577, 0.9992], ["Ga", 0.3348, 0.1679, 0.997], ["Ga", 0.5068, 0.5219, 0.0015], ["Ga", 0.6409, 0.8141, 0.0], ["Ga", 0.4988, 0.0008, 0.0001], ["Ga", 0.689, 0.3388, 0.9978], ["Ga", 0.8286, 0.6656, 0.0006], ["Ga", 0.8326, 0.1883, 0.9994], ["N", 0.1679, 0.6575, 0.0084], ["N", 0.3278, 0.9984, 0.0101], ["N", 0.166, 0.1675, 0.0108], ["N", 0.3302, 0.4908, 0.0144], ["N", 0.4929, 0.8354, 0.0138], ["N", 0.5097, 0.3424, 0.0076], ["N", 0.6738, 0.6741, 0.015], ["N", 0.8219, 0.0005, 0.0073], ["N", 0.6612, 0.1665, 0.0132], ["N", 0.8394, 0.5068, 0.013], ["N", 0.9987, 0.834, 0.0115], ["N", 0.0034, 0.3296, 0.0138], ["Ga", 0.1672, 0.6649, 0.0466], ["Ga", 0.332, 0.9993, 0.0472], ["Ga", 0.1693, 0.1699, 0.0482], ["Ga", 0.3323, 0.4991, 0.0495], ["Ga", 0.4982, 0.8336, 0.0493], ["Ga", 0.5024, 0.3349, 0.0468], ["Ga", 0.6677, 0.6672, 0.0501], ["Ga", 0.8293, 0.0001, 0.0483], ["Ga", 0.6651, 0.1665, 0.049], ["Ga", 0.834, 0.5003, 0.0488], ["Ga", 0.0004, 0.8313, 0.0486], ["Ga", 0.0015, 0.3338, 0.0492], ["N", 0.0, 0.5, 0.0607], ["N", 0.1667, 0.8333, 0.0607], ["N", 0.0, 0.0, 0.0607], ["N", 0.1667, 0.3333, 0.0607], ["N", 0.3333, 0.6667, 0.0607], ["N", 0.3333, 0.1667, 0.0607], ["N", 0.5, 0.5, 0.0607], ["N", 0.6667, 0.8333, 0.0607], ["N", 0.5, 0.0, 0.0607], ["N", 0.6667, 0.3333, 0.0607], ["N", 0.8333, 0.6667, 0.0607], ["N", 0.8333, 0.1667, 0.0607], ["Ga", 0.0, 0.5, 0.0974], ["Ga", 0.1667, 0.8333, 0.0974], ["Ga", 0.0, 0.0, 0.0974], ["Ga", 0.1667, 0.3333, 0.0974], ["Ga", 0.3333, 0.6667, 0.0974], ["Ga", 0.3333, 0.1667, 0.0974], ["Ga", 0.5, 0.5, 0.0974], ["Ga", 0.6667, 0.8333, 0.0974], ["Ga", 0.5, 0.0, 0.0974], ["Ga", 0.6667, 0.3333, 0.0974], ["Ga", 0.8333, 0.6667, 0.0974], ["Ga", 0.8333, 0.1667, 0.0974], ["N", 0.1667, 0.6667, 0.1094], ["N", 0.3333, 1.0, 0.1094], ["N", 0.1667, 0.1667, 0.1094], ["N", 0.3333, 0.5, 0.1094], ["N", 0.5, 0.8333, 0.1094], ["N", 0.5, 0.3333, 0.1094], ["N", 0.6667, 0.6667, 0.1094], ["N", 0.8333, 1.0, 0.1094], ["N", 0.6667, 0.1667, 0.1094], ["N", 0.8333, 0.5, 0.1094], ["N", 0.0, 0.8333, 0.1094], ["N", 1.0, 0.3333, 0.1094], ["Ga", 0.1667, 0.6667, 0.1461], ["Ga", 0.3333, 1.0, 0.1461], ["Ga", 0.1667, 0.1667, 0.1461], ["Ga", 0.3333, 0.5, 0.1461], ["Ga", 0.5, 0.8333, 0.1461], ["Ga", 0.5, 0.3333, 0.1461], ["Ga", 0.6667, 0.6667, 0.1461], ["Ga", 0.8333, 1.0, 0.1461], ["Ga", 0.6667, 0.1667, 0.1461], ["Ga", 0.8333, 0.5, 0.1461], ["Ga", 0.0, 0.8333, 0.1461], ["Ga", 1.0, 0.3333, 0.1461], ["N", 0.0, 0.5, 0.1581], ["N", 0.1667, 0.8333, 0.1581], ["N", 0.0, 0.0, 0.1581], ["N", 0.1667, 0.3333, 0.1581], ["N", 0.3333, 0.6667, 0.1581], ["N", 0.3333, 0.1667, 0.1581], ["N", 0.5, 0.5, 0.1581], ["N", 0.6667, 0.8333, 0.1581], ["N", 0.5, 0.0, 0.1581], ["N", 0.6667, 0.3333, 0.1581], ["N", 0.8333, 0.6667, 0.1581], ["N", 0.8333, 0.1667, 0.1581], ["Ga", 0.0, 0.5, 0.1948], ["Ga", 0.1667, 0.8333, 0.1948], ["Ga", 0.0, 0.0, 0.1948], ["Ga", 0.1667, 0.3333, 0.1948], ["Ga", 0.3333, 0.6667, 0.1948], ["Ga", 0.3333, 0.1667, 0.1948], ["Ga", 0.5, 0.5, 0.1948], ["Ga", 0.6667, 0.8333, 0.1948], ["Ga", 0.5, 0.0, 0.1948], ["Ga", 0.6667, 0.3333, 0.1948], ["Ga", 0.8333, 0.6667, 0.1948], ["Ga", 0.8333, 0.1667, 0.1948], ["N", 0.1667, 0.6667, 0.2068], ["N", 0.3333, 1.0, 0.2068], ["N", 0.1667, 0.1667, 0.2068], ["N", 0.3333, 0.5, 0.2068], ["N", 0.5, 0.8333, 0.2068], ["N", 0.5, 0.3333, 0.2068], ["N", 0.6667, 0.6667, 0.2068], ["N", 0.8333, 1.0, 0.2068], ["N", 0.6667, 0.1667, 0.2068], ["N", 0.8333, 0.5, 0.2068], ["N", 0.0, 0.8333, 0.2068], ["N", 1.0, 0.3333, 0.2068], ["H", 0.3333, 1.0, 0.2259], ["H", 0.1667, 0.1667, 0.2259], ["H", 0.3333, 0.5, 0.2259], ["H", 0.5, 0.8333, 0.2259], ["H", 0.6667, 0.6667, 0.2259], ["H", 0.6667, 0.1667, 0.2259], ["H", 0.8333, 0.5, 0.2259], ["H", 0.0, 0.8333, 0.2259], ["H", 1.0, 0.3333, 0.2259], ["O", 0.9233, 0.6717, 0.6568], ["N", 0.4709, 0.6454, 0.7328], ["O", 0.9606, 0.4715, 0.5596], ["O", 0.8405, 0.1313, 0.5615], ["O", 0.6931, 0.7946, 0.8677], ["N", 0.0562, 0.5532, 0.9082], ["Sr", 0.0805, 0.1403, 0.5848], ["La", 0.7183, 0.0791, 0.9402], ["N", 0.3868, 0.7542, 0.6794], ["Sr", 0.813, 0.2253, 0.6963], ["O", 0.5254, 0.2492, 0.6183], ["N", 0.1245, 0.7986, 0.9609], ["La", 0.0997, 0.8032, 0.8851], ["O", 0.8109, 0.1878, 0.6522], ["N", 0.1767, 0.3826, 0.9637], ["N", 0.5829, 0.1925, 0.7959], ["O", 0.8244, 0.1777, 0.9009], ["La", 0.6917, 0.6014, 0.8818], ["O", 0.183, 0.0681, 0.7807], ["Sr", 0.5222, 0.6741, 0.8298], ["Sr", 0.5117, 0.4004, 0.5857], ["O", 0.587, 0.5216, 0.801], ["O", 0.1014, 0.8219, 0.7217], ["La", 0.9389, 0.607, 0.9428], ["Sr", 0.6866, 0.6447, 0.6753], ["La", 0.0918, 0.0003, 0.8244], ["O", 0.2377, 0.3409, 0.9105], ["Sr", 0.6027, 0.8784, 0.71], ["O", 0.5588, 0.0904, 0.7064], ["N", 0.0719, 0.9959, 0.8722], ["La", 0.3301, 0.2632, 0.6445], ["O", 0.527, 0.9979, 0.9663], ["O", 0.9368, 0.4294, 0.6118], ["Sr", 0.3766, 0.5846, 0.8909], ["O", 0.3582, 0.7463, 0.8582], ["Sr", 0.1257, 0.0012, 0.9396], ["N", 0.4206, 0.4376, 0.6721], ["O", 0.4675, 0.4749, 0.8624], ["O", 0.0892, 0.1917, 0.6321], ["Sr", 0.3435, 0.824, 0.9412], ["Sr", 0.8446, 0.9958, 0.6441], ["La", 0.5913, 0.1288, 0.7526], ["O", 0.3907, 0.6845, 0.5616], ["Sr", 0.1628, 0.3251, 0.8191], ["O", 0.5384, 0.3096, 0.7438], ["Sr", 0.5606, 0.3395, 0.8341], ["O", 0.3202, 0.1794, 0.9627], ["La", 0.8734, 0.981, 0.89], ["O", 0.7331, 0.3872, 0.6784], ["N", 0.4988, 0.6617, 0.9756], ["O", 0.891, 0.0111, 0.9354], ["O", 0.659, 0.3669, 0.5594], ["O", 0.9498, 0.1001, 0.8128], ["La", 0.0464, 0.3691, 0.645], ["Sr", 0.1364, 0.8748, 0.644], ["O", 0.7932, 0.5231, 0.8517], ["Sr", 0.9526, 0.5908, 0.6976], ["La", 0.3823, 0.402, 0.9475], ["O", 0.001, 0.3858, 0.8381], ["La", 0.4159, 0.7256, 0.6381], ["O", 0.7601, 0.0589, 0.7421], ["Sr", 0.5462, 0.0778, 0.6464], ["O", 0.2843, 0.5689, 0.8074], ["N", 0.1157, 0.7955, 0.8132], ["O", 0.5694, 0.8802, 0.9191], ["O", 0.5263, 0.0257, 0.5631], ["La", 0.4436, 0.9861, 0.8129], ["Sr", 0.8348, 0.6259, 0.8073], ["Sr", 0.2981, 0.2163, 0.8783], ["O", 0.8743, 0.7826, 0.7696], ["Sr", 0.6386, 0.5706, 0.7501], ["O", 0.0524, 0.4243, 0.6884], ["N", 0.8386, 0.3348, 0.9729], ["O", 0.2467, 0.5171, 0.6196], ["Sr", 0.6212, 0.8821, 0.5779], ["O", 0.3797, 0.9237, 0.7647], ["La", 0.1729, 0.5536, 0.5818], ["O", 0.6281, 0.9061, 0.6217], ["O", 0.2997, 0.203, 0.831], ["Sr", 0.9224, 0.7264, 0.5842], ["O", 0.0969, 0.9423, 0.6038], ["O", 0.7811, 0.6353, 0.9674], ["Sr", 0.5062, 0.9597, 0.8813], ["O", 0.7901, 0.8932, 0.6844], ["La", 0.3191, 0.9849, 0.5859], ["Sr", 0.874, 0.3805, 0.875], ["Sr", 0.915, 0.8722, 0.7209], ["O", 0.5903, 0.1357, 0.8501], ["O", 0.1548, 0.7968, 0.5617], ["Sr", 0.32, 0.9181, 0.7005], ["O", 0.7118, 0.5724, 0.608], ["La", 0.1617, 0.6283, 0.8333], ["O", 0.328, 0.8688, 0.6225], ["O", 0.295, 0.9497, 0.9051], ["Sr", 0.6936, 0.7529, 0.9416], ["O", 0.9005, 0.7541, 0.9102], ["N", 0.8272, 0.8265, 0.5499], ["Sr", 0.4109, 0.2767, 0.7813], ["O", 0.3283, 0.0854, 0.6673], ["O", 0.1729, 0.3618, 0.5624], ["O", 0.5845, 0.8894, 0.8024], ["O", 0.3117, 0.1721, 0.5638], ["La", 0.0489, 0.3468, 0.928], ["Sr", 0.8062, 0.958, 0.7788], ["La", 0.7727, 0.4598, 0.637], ["O", 0.5457, 0.5521, 0.9169], ["La", 0.3133, 0.5355, 0.7], ["O", 0.7755, 0.6349, 0.7135], ["Sr", 0.4032, 0.7168, 0.7712], ["La", 0.1349, 0.8621, 0.7668], ["Sr", 0.5166, 0.2953, 0.6996], ["Sr", 0.7848, 0.1805, 0.8219], ["La", 0.7785, 0.2821, 0.5807]]}, "definitions": "The barrier for holes is the channel's valence edge less the insulator's, and that for electrons is the insulator's conduction edge less the channel's. By our own rule, the glass's valence edge passes over one filled level for every 20 anions, which in oxides usually puts it 0.2 to 0.7 eV under the highest, and with nitrogen can put it further. Its conduction edge passes over up to as many empty levels that are spread over fewer than ten atoms.", "run_times": ["r²SCAN and HSE06 on the channel's crystal (4 atoms): 11 s on 16 vCPUs (Intel Xeon).", "melt, quench and vibrations of the glass with PET-MAD, 6 runs (94 atoms): 2,348 to 2,632 s each on 4 vCPUs (AMD EPYC).", "r²SCAN relaxation of the glass in the DFT code, 6 runs (94 atoms): 159 to 2,312 s each on 16 vCPUs (AMD EPYC, Intel Xeon).", "levels of the glass in the DFT code, once with HSE06 and twice with dielectric-dependent PBE0, 6 runs (94 atoms): 285 to 1,768 s each on 16 vCPUs (AMD EPYC, Intel Xeon).", "melt and quench of the insulator on the channel with PET-MAD, 10 runs (281 atoms): 845 to 4,415 s each on 16 vCPUs (AMD EPYC, Intel Xeon).", "r²SCAN relaxation of the stack in the DFT code, 10 runs (371 atoms): 680 to 1,372 s each on 16 vCPUs (AMD EPYC, Intel Xeon)."]}